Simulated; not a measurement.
{"series": "Wet etching by H₃PO₄, with 3 further water molecules: Ge–OSiH₃, with OH or F on the centre", "what_changes": "the number of F groups on the centre", "about": "These values are gathered from the members' own records, and the series may have further members that aren't given here. A pair of members is compared in the methods that have both. The methods disagree on it if two put it in opposite orders, each by more than any stated margin, and it's otherwise too close to tell if one is within that margin. Signs are counted likewise. A percentage is null where the mean size is within the margin. Agreement between methods doesn't show that they're right.", "quantities": [{"quantity": "the free-energy barrier at 25 °C, in kJ/mol, as the largest rise from the separate reactants, their complex or an intermediate", "methods_and_checks": ["Each cluster is a free molecule, whose name gives the bond that breaks after a dash, or as atoms 1 and 2 of its SMILES, and one step's rate isn't a film's etch rate. The functionals' values are def2-TZVPD single points by PySCF 2.15.1, in SMD water unless another continuum is named, on B3LYP-D4's structures, which a learned potential proposed, and with B3LYP-D4's vibrations. Any CCSD(T) is Psi4 1.11's DLPNO, with MP2's correction to the basis limit and ωB97M-V's solvation. The separate reactants are the cluster alone, and the etchant with its waters, each at 1 mol/L but for water, which is pure. Every method's barrier is along the path whose top is the lowest found by ωB97M-V, though it may start from a minimum beside that path, and every method's highest free energy is on that same path, which needn't be the lowest by the other methods. These calculations missed their check against measurements. ωB97M-V's barriers are 13 kJ/mol (17%) off on average for molecules in water, and order 49 of 53 clearly different pairs rightly, but its differences are about as far off as the measured ones are large. Against films' etch rates it's 27 kJ/mol (30%) off for Si, Ge and their compounds, and 44 (54%) too low for metals' oxides. It orders only 24 of 35 clear pairs of films rightly, and wrongly makes nitride faster than silica in dilute HF, and Ge slower than Si in H₂O₂."], "members": [{"member": "Ge(OH)₃–OSiH₃", "note": "Associative.", "ωB97M-V": 38.9, "PBE0-D3(BJ)": 35.4, "r²SCAN-D4": 29.5, "LC-ωPBE-D3(BJ)": 40.6, "ωB97M-V in C-PCM": 39.1}, {"member": "Ge(OH)₂F–OSiH₃", "note": "Associative.", "ωB97M-V": 56.9, "PBE0-D3(BJ)": 52.6, "r²SCAN-D4": 56.6, "LC-ωPBE-D3(BJ)": 55.9, "ωB97M-V in C-PCM": 72.6}, {"member": "Ge(OH)F₂–OSiH₃", "note": "Associative.", "ωB97M-V": 37.0, "PBE0-D3(BJ)": 33.3, "r²SCAN-D4": 36.6, "LC-ωPBE-D3(BJ)": 38.1, "ωB97M-V in C-PCM": 33.3}, {"member": "GeF₃–OSiH₃", "note": "Associative.", "ωB97M-V": 53.6, "PBE0-D3(BJ)": 48.1, "r²SCAN-D4": 52.9, "LC-ωPBE-D3(BJ)": 51.9, "ωB97M-V in C-PCM": 57.9}], "agreement": {"margin": 4.0, "all methods": {"on_each_member's_sign": {"agree": 4, "disagree": 0}, "on_each_pair's_order": {"agree": 4, "disagree": 1, "too_close_to_tell": 1}}, "PBE0-D3(BJ) against ωB97M-V": {"on_each_member's_sign": {"agree": 4, "disagree": 0}, "on_each_pair's_order": {"agree": 4, "disagree": 0, "too_close_to_tell": 2}, "mean_difference": -4.25, "mean_absolute_difference_as_percent_of_the_mean_size": 9.1, "mean_absolute_difference_in_changes_between_members_as_percent_of_their_mean_size": 8.9}, "r²SCAN-D4 against ωB97M-V": {"on_each_member's_sign": {"agree": 4, "disagree": 0}, "on_each_pair's_order": {"agree": 4, "disagree": 0, "too_close_to_tell": 2}, "mean_difference": -2.7, "mean_absolute_difference_as_percent_of_the_mean_size": 5.8, "mean_absolute_difference_in_changes_between_members_as_percent_of_their_mean_size": 37.1}, "LC-ωPBE-D3(BJ) against ωB97M-V": {"on_each_member's_sign": {"agree": 4, "disagree": 0}, "on_each_pair's_order": {"agree": 4, "disagree": 0, "too_close_to_tell": 2}, "mean_difference": 0.025, "mean_absolute_difference_as_percent_of_the_mean_size": 3.0, "mean_absolute_difference_in_changes_between_members_as_percent_of_their_mean_size": 16.5}, "ωB97M-V in C-PCM against ωB97M-V": {"on_each_member's_sign": {"agree": 4, "disagree": 0}, "on_each_pair's_order": {"agree": 4, "disagree": 0, "too_close_to_tell": 2}, "mean_difference": 4.12, "mean_absolute_difference_as_percent_of_the_mean_size": 12.8, "mean_absolute_difference_in_changes_between_members_as_percent_of_their_mean_size": 83.7}}}, {"quantity": "the path's highest free energy above the separate reactants at 25 °C, in kJ/mol", "methods_and_checks": ["Each cluster is a free molecule, whose name gives the bond that breaks after a dash, or as atoms 1 and 2 of its SMILES, and one step's rate isn't a film's etch rate. The functionals' values are def2-TZVPD single points by PySCF 2.15.1, in SMD water unless another continuum is named, on B3LYP-D4's structures, which a learned potential proposed, and with B3LYP-D4's vibrations. Any CCSD(T) is Psi4 1.11's DLPNO, with MP2's correction to the basis limit and ωB97M-V's solvation. The separate reactants are the cluster alone, and the etchant with its waters, each at 1 mol/L but for water, which is pure. Every method's barrier is along the path whose top is the lowest found by ωB97M-V, though it may start from a minimum beside that path, and every method's highest free energy is on that same path, which needn't be the lowest by the other methods. These calculations missed their check against measurements. ωB97M-V's barriers are 13 kJ/mol (17%) off on average for molecules in water, and order 49 of 53 clearly different pairs rightly, but its differences are about as far off as the measured ones are large. Against films' etch rates it's 27 kJ/mol (30%) off for Si, Ge and their compounds, and 44 (54%) too low for metals' oxides. It orders only 24 of 35 clear pairs of films rightly, and wrongly makes nitride faster than silica in dilute HF, and Ge slower than Si in H₂O₂."], "members": [{"member": "Ge(OH)₃–OSiH₃", "ωB97M-V": 38.9, "PBE0-D3(BJ)": 35.4, "r²SCAN-D4": 29.5, "LC-ωPBE-D3(BJ)": 40.6, "ωB97M-V in C-PCM": 39.1}, {"member": "Ge(OH)₂F–OSiH₃", "ωB97M-V": 49.5, "PBE0-D3(BJ)": 40.9, "r²SCAN-D4": 35.7, "LC-ωPBE-D3(BJ)": 48.5, "ωB97M-V in C-PCM": 51.3}, {"member": "Ge(OH)F₂–OSiH₃", "ωB97M-V": 15.5, "PBE0-D3(BJ)": 17.7, "r²SCAN-D4": 4.8, "LC-ωPBE-D3(BJ)": 20.0, "ωB97M-V in C-PCM": 20.8}, {"member": "GeF₃–OSiH₃", "ωB97M-V": 33.0, "PBE0-D3(BJ)": 32.2, "r²SCAN-D4": 29.9, "LC-ωPBE-D3(BJ)": 35.6, "ωB97M-V in C-PCM": 40.5}], "agreement": {"margin": 4.0, "all methods": {"on_each_member's_sign": {"agree": 4, "disagree": 0}, "on_each_pair's_order": {"agree": 5, "disagree": 0, "too_close_to_tell": 1}}, "PBE0-D3(BJ) against ωB97M-V": {"on_each_member's_sign": {"agree": 4, "disagree": 0}, "on_each_pair's_order": {"agree": 5, "disagree": 0, "too_close_to_tell": 1}, "mean_difference": -2.67, "mean_absolute_difference_as_percent_of_the_mean_size": 11.0, "mean_absolute_difference_in_changes_between_members_as_percent_of_their_mean_size": 32.5}, "r²SCAN-D4 against ωB97M-V": {"on_each_member's_sign": {"agree": 4, "disagree": 0}, "on_each_pair's_order": {"agree": 5, "disagree": 0, "too_close_to_tell": 1}, "mean_difference": -9.25, "mean_absolute_difference_as_percent_of_the_mean_size": 27.0, "mean_absolute_difference_in_changes_between_members_as_percent_of_their_mean_size": 31.0}, "LC-ωPBE-D3(BJ) against ωB97M-V": {"on_each_member's_sign": {"agree": 4, "disagree": 0}, "on_each_pair's_order": {"agree": 6, "disagree": 0}, "mean_difference": 1.95, "mean_absolute_difference_as_percent_of_the_mean_size": 7.2, "mean_absolute_difference_in_changes_between_members_as_percent_of_their_mean_size": 16.1}, "ωB97M-V in C-PCM against ωB97M-V": {"on_each_member's_sign": {"agree": 4, "disagree": 0}, "on_each_pair's_order": {"agree": 5, "disagree": 0, "too_close_to_tell": 1}, "mean_difference": 3.7, "mean_absolute_difference_as_percent_of_the_mean_size": 10.8, "mean_absolute_difference_in_changes_between_members_as_percent_of_their_mean_size": 23.5}}}, {"quantity": "the free energy of the whole reaction with the neutral reagent, between separate molecules with no explicit water at 25 °C, in kJ/mol", "methods_and_checks": ["Each cluster is a free molecule, whose name gives the bond that breaks after a dash, or as atoms 1 and 2 of its SMILES, and one step's rate isn't a film's etch rate. The functionals' values are def2-TZVPD single points by PySCF 2.15.1, in SMD water unless another continuum is named, on B3LYP-D4's structures, which a learned potential proposed, and with B3LYP-D4's vibrations. Any CCSD(T) is Psi4 1.11's DLPNO, with MP2's correction to the basis limit and ωB97M-V's solvation. The separate reactants are the cluster alone, and the etchant with its waters, each at 1 mol/L but for water, which is pure.", "Against eight measured equilibria, ωB97M-V's net reactions are 28 kJ/mol (109%) too favourable for the four in which HF replaces a borate's OH, and 6 (47%) off on average for the rest."], "members": [{"member": "Ge(OH)₃–OSiH₃", "ωB97M-V": 6.5, "PBE0-D3(BJ)": 6.0, "r²SCAN-D4": 6.7, "LC-ωPBE-D3(BJ)": 7.1, "CCSD(T)": 7.7, "ωB97M-V in C-PCM": 9.4}, {"member": "Ge(OH)₂F–OSiH₃", "ωB97M-V": 7.7, "PBE0-D3(BJ)": 6.5, "r²SCAN-D4": 6.3, "LC-ωPBE-D3(BJ)": 8.5, "CCSD(T)": 8.2, "ωB97M-V in C-PCM": 8.3}, {"member": "Ge(OH)F₂–OSiH₃", "ωB97M-V": 15.4, "PBE0-D3(BJ)": 15.1, "r²SCAN-D4": 14.9, "LC-ωPBE-D3(BJ)": 15.8, "CCSD(T)": 16.9, "ωB97M-V in C-PCM": 23.2}, {"member": "GeF₃–OSiH₃", "ωB97M-V": 19.2, "PBE0-D3(BJ)": 19.1, "r²SCAN-D4": 18.2, "LC-ωPBE-D3(BJ)": 20.0, "CCSD(T)": 20.9, "ωB97M-V in C-PCM": 22.7}], "agreement": {"margin": 4.0, "all methods": {"on_each_member's_sign": {"agree": 4, "disagree": 0}, "on_each_pair's_order": {"agree": 4, "disagree": 0, "too_close_to_tell": 2}}, "PBE0-D3(BJ) against ωB97M-V": {"on_each_member's_sign": {"agree": 4, "disagree": 0}, "on_each_pair's_order": {"agree": 4, "disagree": 0, "too_close_to_tell": 2}, "mean_difference": -0.525, "mean_absolute_difference_as_percent_of_the_mean_size": 4.3, "mean_absolute_difference_in_changes_between_members_as_percent_of_their_mean_size": 7.6}, "r²SCAN-D4 against ωB97M-V": {"on_each_member's_sign": {"agree": 4, "disagree": 0}, "on_each_pair's_order": {"agree": 4, "disagree": 0, "too_close_to_tell": 2}, "mean_difference": -0.675, "mean_absolute_difference_as_percent_of_the_mean_size": 6.4, "mean_absolute_difference_in_changes_between_members_as_percent_of_their_mean_size": 11.6}, "LC-ωPBE-D3(BJ) against ωB97M-V": {"on_each_member's_sign": {"agree": 4, "disagree": 0}, "on_each_pair's_order": {"agree": 4, "disagree": 0, "too_close_to_tell": 2}, "mean_difference": 0.65, "mean_absolute_difference_as_percent_of_the_mean_size": 5.3, "mean_absolute_difference_in_changes_between_members_as_percent_of_their_mean_size": 3.1}, "CCSD(T) against ωB97M-V": {"on_each_member's_sign": {"agree": 4, "disagree": 0}, "on_each_pair's_order": {"agree": 4, "disagree": 0, "too_close_to_tell": 2}, "mean_difference": 1.22, "mean_absolute_difference_as_percent_of_the_mean_size": 10.0, "mean_absolute_difference_in_changes_between_members_as_percent_of_their_mean_size": 8.5}, "ωB97M-V in C-PCM against ωB97M-V": {"on_each_member's_sign": {"agree": 4, "disagree": 0}, "on_each_pair's_order": {"agree": 4, "disagree": 0, "too_close_to_tell": 2}, "mean_difference": 3.7, "mean_absolute_difference_as_percent_of_the_mean_size": 30.3, "mean_absolute_difference_in_changes_between_members_as_percent_of_their_mean_size": 48.5}}}]}